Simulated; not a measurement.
{"formula": "Ca2NiPtP2", "space_group": "Pmc2_1", "property": "optical response and colour of a metal", "method": {"name": "r²SCAN", "program": "dft", "known_error": "In our tests on 21 metals, its reflectance near 633 nm missed the measured one by 4 percentage points in the median, but by 19 to 28 in copper, TiN and AuAl₂, and in an earlier test by 38 in VN."}, "notes": ["The spectrum is that of independent particles, without local fields or spin–orbit coupling. The free electrons' damping isn't calculated, but taken as 0.1 eV. The transitions between bands are smeared by 0.1 eV, and their lifetimes, which would smooth peaks and dips, are left out.", "A reflectance is a flat surface's at normal incidence, and the colour is that of its mirror reflection in daylight. They and ε are means over polarisations. The film is free-standing and has that mean ε, and the sunlight is AM1.5G. The sphere is far smaller than the wavelength, and a value for a range is a mean over photon energy."], "caution": "Some of these results are doubtful; see the notes after them.", "structure": {"cell": {"a": 4.354, "b": 8.1, "c": 6.357}, "sites": [["Ca", "2a", 0, 0.0937, 0], ["Ca", "2a", 0, 0.3731, 0.4536], ["Ni", "2b", 0.5, 0.3394, 0.0763], ["Pt", "2b", 0.5, 0.1616, 0.6924], ["P", "2b", 0.5, 0.1259, 0.3121], ["P", "2b", 0.5, 0.4367, 0.7599]], "relaxed_in": "r²SCAN", "starting_structure": "a calculated one, made by putting other elements into a structure from the Materials Project or the Crystallography Open Database and relaxing it with the learned potential PET-OMat"}, "values": {"unscreened_plasma_energy_of_free_electrons_eV": null, "polarisation_of_plasmon_and_onset": "none, as they are those of the mean ε", "lowest_plasmon_eV": null, "interband_onset_eV": null, "reflectance_percent": {"450 nm": 41, "550 nm": 48, "633 nm": 47, "650 nm": 47}, "permittivity_at_633_nm": {"ε1": 5.5, "ε2": 19}, "interband_ε2": {"0.5 eV": 1.7, "0.75 eV": 1.3, "1 eV": 11, "1.25 eV": 20, "1.5 eV": 20, "2 eV": 18, "3 eV": 9.0, "5 eV": 6.5}, "colour_CIELAB": {"L*": 74, "a*": -2, "b*": 6, "C*": 6}, "sunlight_absorbed_by_an_opaque_piece_percent": 55, "daylight_through_a_10_nm_film_percent": 30, "width_of_hyperbolic_range_eV": 0.0, "absorption_of_a_small_sphere_in_water_um2_per_um3": {"400 to 700 nm": 14, "700 to 1350 nm": 2.3}, "mean_interband_ε2_from_800_to_2500_nm": 11}, "ground_state": {"method": "r²SCAN", "program": "dft", "energy_above_hull_meV_per_atom": 7, "magnetic_order": "none"}, "notes_on_the_results": {"notes": ["In this method it is a semimetal, whose few free carriers depend on how the Fermi level is smeared. Their plasma energy comes out about 1.1 eV (0.7 along a, 1.1 along b and 1.4 along c), which is too rough to count as a value, and the plasmon gets none either.", "Up to 8 eV, the mean ε₂ of the transitions between bands has a local peak of 21 at 1.6 eV. It is already over 1 at 0.3 eV, the lowest energy that is looked at, so no onset is given.", "At 633 nm, by axis, ε is 10 + 4.2i along a, 6.8 + 21i along b and −0.46 + 31i along c. Depending on the polarisation, it reflects 30% along a, 51% along b and 61% along c, a contrast of 31 points.", "The absorption of a small sphere of it in water has no strong, clear peak between 0.5 and 5 eV, but rises to 49 μm² per μm³ by 5 eV. The sphere's plasmon needs ε₁ near −3.5 and a small ε₂.", "From 5.13 eV to 7.94 eV, ε₁ is negative for one polarisation and positive for another, and that is the widest of several such stretches. But to count as hyperbolic it has to be larger in size than ε₂ in both, and no such range is 0.05 eV wide. Within that stretch it comes nearest at 6.44 eV, where ε is 2.6 + 5.8i along a, −1.3 + 5.2i along b and 0.71 + 6.0i along c."]}, "run_times": {"this_property": ["r²SCAN single point with independent-particle optics (12 atoms, 280 k-points, 140-point k-mesh for the optics, 173 bands, k·p interpolation between the k-points): 2.4 min on 4 vCPUs (AMD EPYC)."]}}